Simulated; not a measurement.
{"formula": "CaNiRuB2", "space_group": "I-4m2", "property": "Bader charges", "method": {"name": "r²SCAN, with Bader's analysis of the density", "program": "our DFT code", "known_error": "In our tests on over 100 crystals, our DFT code's and VASP's mean charges of an element differed by 0.01 e in the median, and by about 0.3 e at most, in perchlorates, where our DFT code's match a calculation with all the electrons."}, "notes": ["A Bader charge is not an oxidation state: in a salt it's usually smaller, and in an alloy it also counts how the atoms share the space.", "Our own script averages the atoms' charges, and gives any maximum of the density on a bond between two like atoms of a non-metal or metalloid to those atoms.", "Electrons between the atoms, as in an electride, count as an atom's unless the density has a maximum there."], "values": {"mean_charges_e": {"Ca": 1.44, "Ni": -0.1, "Ru": -0.47, "B": -0.43}, "mean_basin_volumes_Å3": {"Ca": 13.3, "Ni": 12.5, "Ru": 17.5, "B": 12.6}}, "structure": {"cell": {"a": 3.706, "c": 9.982}, "sites": [["Ca", "2a", 0, 0, 0], ["Ni", "2c", 0, 0.5, 0.25], ["Ru", "2d", 0, 0.5, 0.75], ["B", "4e", 0, 0, 0.3361]], "relaxed_in": "r²SCAN", "starting_structure": "a calculated one from the Alexandria database"}, "ground_state": {"method": "r²SCAN", "program": "our DFT code", "energy_above_hull_meV_per_atom": 0, "magnetic_order": "none"}, "run_times": {"this_property": ["Our DFT code, r²SCAN single point with Bader charges (5 atoms, 1,600 k-points): 20 s on 4 vCPUs (AMD EPYC)."]}}